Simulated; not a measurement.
{"kind": "the pinning of a ferroelectric domain wall by a point defect", "material": "GaN", "phase": "wurtzite (P6₃mc), whose non-polar parent has flat hexagonal layers. That phase is assumed, and needn't be the stable one, nor switch in practice", "condition": "on its own relaxed lattice", "wall": "180° wall on (10-10), the zigzag inversion boundary IDB*", "defect": "La in place of Ga, neutral", "site": "at (0.333, 0.667, 0) of the non-polar parent's cell", "method": "Plane-wave PAW DFT at 0 K, with no applied field and no zero-point energy, in our DFT code, whose builds are named with the runs below. The main method is r²SCAN+rVV10, on whose forces the structures were relaxed. The periodic cell has 216 sites and two walls, and is 25 Å long. Its vectors are held at the clean cell's, midway through a step. The defect repeats every 9.5 Å along the wall, one to 99 Å², and every energy is for that area. One wall was put at 4 places, 2.8 Å apart. At each, the defect began on its own site, wherever the switching had carried that, and its diffusion wasn't searched. Deep in a domain the defect lies 7.3 Å or more from either wall. Each time DFT relaxed it, the learned potential PET-MAD then relaxed 11 shaken copies, and DFT tried the lowest other forms that it found, and those from the wall's other places, if any. A wall's stated distance leaves out any slide or lean of under a fifth of a step. At its lowest place, the host's moves and any empty site count from a clean cell whose wall lies only about there, which can shift them by 0.1 Å or more. A climbing elastic band joins each place to the next. It began on the clean wall's path, and on another too where PET-MAD found a lower one from other orders of the moving rows. The wall was held flat, so that all the rows of atoms in one plane reverse together, and PET-MAD proposed the band's steps. A wall that moves row by row meets lower barriers. The values in r²SCAN, PBEsol, LDA and HSE06 are single points on the main method's structures, stretched to each one's own lattice, which tend to agree better than separate relaxations would. Our DFT code's energies are on a shifted 2×2×1 k-mesh, at a cutoff of 540 eV (510 in HSE06). Its search for lower electronic states was on for each of those points, which were closed shells, without spin.", "numerical_checks": "For 55 cases in AlN, GaN and ZnO, a cell of 1.5 or 2 times the area, with longer columns, changed 54 bindings by 0.012 eV on average (7% of their mean size, and 0.15 eV at most, though some under 0.04 eV rose by half or more), and one by 0.22 eV, or 46% (GaN's N vacancy with a charge of +3, which took another form in the wider cell). But the barrier through the defect, less the clean wall's, fell in 46 of the 47 that have one, on average by about 100% of its mean size, and in nine enough to change its sign. For three defects in PbTiO₃, at 2.25 times the area, those two changes were 27% and 87%. For six at HfO₂'s Pbca wall, at twice the area, they were 7% and 104%, and for a charged vacancy the second changed sign. At another of HfO₂'s (010) walls three bindings fell by 8 to 38%, most for a charged vacancy that had held the wall partway through a step. So barriers, and such bindings, hold only for the cell that is named. Other walls of fluorites, and the niobates, hadn't been compared so. In 16 cases VASP's bindings on the same structures differed by 4% on average. Three times as many shaken copies changed none of 15 defects in AlN, HfO₂ and PbTiO₃ by over 1 meV, but shakes can miss a lower form altogether. Only fluorites can have had such starts, and the method says if they did. ", "series": ["The 180° wall on (10-10), the zigzag inversion boundary IDB*, in GaN, on its own relaxed lattice, with a defect at (0.333, 0.667, 0) of the non-polar parent's cell, in a supercell of 216 sites, changing the defect"], "lab_check": "No measured barrier or binding energy was found, nor any directly measured wall energy, so those are unchecked. The main method met five of six marks on walls' structure and gap, which were set beforehand. At GaN's (10-10) wall one domain's Ga layers lie 7.5 pm along c from the other's N layers, against a measured 8 ± 1 (7% less), and the wall expands by 4.7 pm, against 0 ± 4, which is the miss (1.7% of the planes' spacing; Labat et al., doi:10.1021/acsnano.5b03857). That plane is lower than (11-20), as is seen. The gap there is unchanged within 0.4%, where luminescence suggests a fall of 0.55% (arXiv:1607.04036). That met its mark only barely, so small changes of a gap shouldn't be trusted. In GaN with 31% Sc, the steps between facing columns are 2% larger for the metals, and 15% smaller for N, than those imaged in a film that its authors modelled at that share (arXiv:2312.08645).", "frame": "The wall lies in the xy plane, with the domain A above it and B below, and a step moves it upwards, so that B grows. From the non-polar parent, A's cations are shifted against its anions towards +x, and B's towards −x, and at a 90° wall both towards +z as well. A row is a line of atoms along x.", "meanings": "The binding energy is how far the lowest of the wall's places lies below the defect deep in the domain that it prefers. It's about zero or negative for a defect that repels the wall. The highest climb is the largest rise from any place to a later one as the wall passes, where steps beyond those calculated are taken to have the clean barrier.", "binding_energy_eV": {"r²SCAN+rVV10": 0.147, "r²SCAN": 0.133, "PBEsol": 0.159, "LDA": 0.178, "HSE06": 0.131}, "energy_deep_in_B_less_that_deep_in_A_eV": {"r²SCAN+rVV10": 0.0, "r²SCAN": 0.0, "PBEsol": 0.0, "LDA": 0.0, "HSE06": 0.0}, "clean_wall's_barrier_eV": {"r²SCAN+rVV10": 3.439, "r²SCAN": 3.418, "PBEsol": 3.305, "LDA": 3.459, "HSE06": 3.425}, "barrier_of_the_step_through_the_defect_upwards_and_downwards_eV": {"r²SCAN+rVV10": [3.767, 3.469], "r²SCAN": [3.75, 3.469], "PBEsol": [3.57, 3.276], "LDA": [3.743, 3.417], "HSE06": [3.761, 3.488]}, "highest_climb_to_pass_the_defect_upwards_and_downwards_eV": {"r²SCAN+rVV10": [3.767, 3.621], "r²SCAN": [3.75, 3.617], "PBEsol": [3.57, 3.464], "LDA": [3.743, 3.638], "HSE06": [3.761, 3.63]}, "agreement": "The methods agree on the sign of the defect's binding energy to the wall, and span 26% of the largest value. The methods agree on the sign of the barrier of the step through the defect, as the mean of its two directions, less the clean wall's, and span 41% of the largest value. The methods agree on the sign of the highest climb to pass the defect, in the harder direction, less the clean wall's barrier, and span 21% of the largest value.", "as_the_wall_passes": {"states": ["defect deep in A", "wall 3.7 Å below the defect", "top of band 1", "wall 0.9 Å below the defect", "top of band 2", "wall 1.8 Å above the defect", "top of band 3", "wall 4.6 Å above the defect", "defect deep in B"], "energies_eV": {"r²SCAN+rVV10": [0.0, -0.057, 3.46, -0.147, 3.621, 0.152, 3.46, 0.005, 0.0], "r²SCAN": [0.0, -0.058, 3.439, -0.133, 3.617, 0.148, 3.436, 0.005, 0.0], "PBEsol": [0.0, -0.05, 3.301, -0.159, 3.411, 0.135, 3.325, 0.005, 0.0], "LDA": [0.0, -0.055, 3.459, -0.178, 3.564, 0.147, 3.48, 0.005, 0.0], "HSE06": [0.0, -0.051, 3.435, -0.131, 3.63, 0.142, 3.447, 0.005, 0.0]}}, "in_r²SCAN+rVV10": {"clean_wall_energy_mJ_per_m2": 343, "single_domain": {"lattice_Å": {"a": 3.177, "c": 5.174}, "change_of_polarisation_as_the_wall_passes_by_Berry_phases_µC_per_cm2": 268.4}, "deep_in_A": {"La in place of Ga": {"distances_to_the_nearest_counter_ions_Å": [2.28, 2.28, 2.3, 2.31, 3.13], "Bader_charge": 1.84}, "furthest_move_of_a_host_atom": "N, by 0.39 Å"}, "deep_in_B": {"La in place of Ga": {"distances_to_the_nearest_counter_ions_Å": [2.28, 2.28, 2.3, 2.31, 3.13], "Bader_charge": 1.84}, "furthest_move_of_a_host_atom": "N, by 0.39 Å"}, "at_the_lowest_of_the_wall's_places": {"La in place of Ga": {"distances_to_the_nearest_counter_ions_Å": [2.27, 2.27, 2.29, 2.43, 2.84], "Bader_charge": 1.85}, "furthest_move_of_a_host_atom": "N, by 0.43 Å"}}, "from_the_last_filled_level_to_the_first_empty_one_on_the_k-mesh_deep_in_A_deep_in_B_and_at_the_lowest_place_eV": {"r²SCAN+rVV10": [3.18, 3.18, 2.97], "HSE06": [4.06, 4.06, 3.88], "with_the_walls_and_no_defect": {"r²SCAN+rVV10": 3.28, "HSE06": 4.11}}, "structure_in_r²SCAN+rVV10": {"about": "The atoms within 3.9 Å of the defect at the lowest of the wall's places, in Å from it.", "atoms": ["La 0.000 0.000 0.000", "N -0.485 1.876 1.180", "N -0.485 -1.876 1.180", "N 0.346 0.000 -2.260", "N 2.433 0.000 -0.017", "N -2.837 0.000 0.109", "Ga 2.265 0.000 -1.944", "Ga -2.383 1.675 1.053", "Ga -2.383 -1.675 1.053", "Ga 0.272 -3.227 0.111", "Ga 0.272 3.227 0.111", "Ga -0.388 -1.623 -2.872", "Ga -0.388 1.623 -2.872", "Ga 0.275 -1.645 2.902", "Ga 0.275 1.645 2.902", "Ga 2.899 -1.581 0.949", "Ga 2.899 1.581 0.949", "Ga -2.974 0.000 -1.873", "N 0.215 -3.158 -1.855", "N 0.215 3.158 -1.855", "N -0.363 0.000 3.741", "N 2.251 -3.174 0.078", "N 2.251 3.175 0.078"]}, "run_times": ["r²SCAN+rVV10 relaxation of the unit cell in our DFT code, with starts or steps proposed by the learned potential PET-MAD, and its Berry phases (4 atoms): 25 s on 8 vCPUs (AMD EPYC).", "r²SCAN+rVV10 relaxations and elastic bands of a clean wall in our DFT code, with starts or steps proposed by the learned potential PET-MAD (36 atoms): 317 s on 8 vCPUs (AMD EPYC).", "r²SCAN+rVV10 single points in our DFT code, with a search for lower electronic states (36 atoms): 57 s on 8 vCPUs (AMD EPYC).", "r²SCAN+rVV10 relaxations and elastic bands of the clean wall in the defect's cell, in our DFT code, with starts or steps proposed by the learned potential PET-MAD (216 atoms): 1,372 s on 32 vCPUs (AMD EPYC).", "r²SCAN+rVV10 relaxations of the defect with the wall at one place, in our DFT code, with starts or steps proposed by the learned potential PET-MAD, 6 runs (216 atoms): 198 to 356 s each on 16 vCPUs (AMD EPYC, Intel Xeon).", "r²SCAN+rVV10 relaxations in our DFT code, where the defect's forms at the wall's places differed, from each other's (216 atoms): 352 s on 16 vCPUs (AMD EPYC).", "r²SCAN+rVV10 elastic bands of one step of the wall, in our DFT code, with starts or steps proposed by the learned potential PET-MAD, 3 runs (216 atoms): 1,083 to 2,206 s each on 16 vCPUs (AMD EPYC).", "r²SCAN+rVV10 single points in our DFT code, with a search for lower electronic states, 2 runs (216 atoms): 288 to 1,021 s each on 16 vCPUs (AMD EPYC, Intel Xeon).", "r²SCAN relaxation of the unit cell in our DFT code, with starts or steps proposed by the learned potential PET-MAD, and its Berry phases (4 atoms): 25 s on 8 vCPUs (AMD EPYC).", "r²SCAN single points in our DFT code, with a search for lower electronic states, 2 runs (216 atoms): 179 to 2,338 s each on 16 vCPUs (AMD EPYC, Intel Xeon).", "PBEsol relaxation of the unit cell in our DFT code, with starts or steps proposed by the learned potential PET-MAD, and its Berry phases (4 atoms): 22 s on 8 vCPUs (AMD EPYC).", "PBEsol single points in our DFT code, with a search for lower electronic states, 2 runs (216 atoms): 154 to 706 s each on 16 vCPUs (AMD EPYC).", "LDA relaxation of the unit cell in our DFT code, with starts or steps proposed by the learned potential PET-MAD, and its Berry phases (4 atoms): 28 s on 8 vCPUs (AMD EPYC).", "LDA single points in our DFT code, with a search for lower electronic states, 2 runs (216 atoms): 149 to 1,937 s each on 16 vCPUs (AMD EPYC, Intel Xeon).", "HSE06 relaxation of the unit cell in our DFT code, with starts or steps proposed by the learned potential PET-MAD (4 atoms): 28 s on 8 vCPUs (AMD EPYC).", "HSE06 single points in our DFT code, with a search for lower electronic states (216 atoms): 109 s on one H200.", "HSE06 single points in our DFT code, with a search for lower electronic states (216 atoms): 5,218 s on 32 vCPUs (AMD EPYC)."]}